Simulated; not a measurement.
{"formula": "Sr3(BO3)P", "space_group": "P6_3/mmc", "property": "Seebeck coefficient against doping and temperature", "of": {"carriers": "electrons"}, "method": {"name": "Boltzmann equation at a constant relaxation time, on r²SCAN's bands with spin–orbit coupling", "program": "The DFT code and BoltzTraP2 26.3.1", "known_error": "In our only tests with gaps over 1 eV in r²SCAN, on three oxides and TiCoSb, whose gaps reach 2.2 eV, it fell short of all 14 measured coefficients, typically by a third. Our checks add no k-points between the lines that a note describes, so a value can occasionally be off by several times what they show, above all where many bands cross near an edge, as in a supercell."}, "notes": ["Each mass is that of one parabolic band with as many electrons and the same conductivity or Seebeck coefficient.", "The values without an axis are for grains of all orientations side by side.", "While one sign of carrier conducts, the coefficient depends on how the relaxation time changes with energy, and not on its length. The second set of values has scattering in proportion to the density of states, which in doped crystals missed measurements by more, nearly always falling short, and sometimes had the wrong sign.", "Doping only moves the Fermi level in the static crystal's bands, which is crude at 10²¹ per cm³. Phonon drag and polarons are left out, and whether the crystal can be so doped or so heated isn't calculated.", "The remaining notes are on the crystal's structure and ground state.", "The gap in r²SCAN is typically 20 to 30% too narrow, by our tests."], "caution": "Some of these results are doubtful; see the notes after them.", "values": {"net_doping_per_cm3": [1e+18, 1e+19, 1e+20, 1e+21], "seebeck_coefficient_microvolt_per_K": {"300 K": [-389, -218, -146, -77], "600 K": [-629, -435, -269, -143], "900 K": [-739, -542, -351, -184]}, "seebeck_coefficient_with_scattering_by_density_of_states_microvolt_per_K": {"300 K": [-304, -121, 29, 9], "600 K": [-456, -261, -80, 23], "900 K": [-559, -361, -170, -23]}, "seebeck_coefficient_by_axis_microvolt_per_K": {"a": {"300 K": [-391, -221, -148, -78], "600 K": [-632, -438, -271, -143], "900 K": [-740, -542, -351, -182]}, "c": {"300 K": [-380, -209, -135, -72], "600 K": [-617, -424, -260, -146], "900 K": [-739, -541, -352, -192]}}, "conductivity_over_relaxation_time_1e18_per_ohm_m_s": {"300 K": [0.074, 0.68, 4.2, 23], "600 K": [0.033, 0.33, 2.8, 19], "900 K": [0.021, 0.21, 2.0, 16]}, "conductivity_over_relaxation_time_by_axis_1e18_per_ohm_m_s": {"a": {"300 K": [0.084, 0.77, 4.9, 28], "600 K": [0.039, 0.38, 3.3, 23], "900 K": [0.025, 0.25, 2.4, 19]}, "c": {"300 K": [0.054, 0.48, 2.8, 14], "600 K": [0.022, 0.22, 1.8, 12], "900 K": [0.013, 0.13, 1.3, 10]}}, "fermi_level_above_the_conduction_band_bottom_eV": {"300 K": [-0.04, 0.02, 0.11, 0.23], "600 K": [-0.21, -0.08, 0.04, 0.19], "900 K": [-0.42, -0.24, -0.06, 0.14]}, "conductivity_mass_in_electron_masses": {"300 K": [0.38, 0.42, 0.67, 1.2], "600 K": [0.84, 0.86, 0.99, 1.5], "900 K": [1.3, 1.4, 1.4, 1.8]}, "seebeck_mass_in_electron_masses": {"300 K": [0.44, 0.52, 1.3, 2.7], "600 K": [1.4, 1.5, 1.8, 2.9], "900 K": [2.2, 2.3, 2.4, 2.8]}, "highest_power_factor_over_relaxation_time_1e10_W_per_m_K2_s": {"300 K": 14, "600 K": 40, "900 K": 55}, "doping_at_that_power_factor_per_cm3": {"300 K": 7e+20, "600 K": 1e+21, "900 K": 1e+21}, "seebeck_coefficient_at_that_power_factor_microvolt_per_K": {"300 K": -86, "600 K": -143, "900 K": -184}, "with_a_coefficient_of_at_least_100_microvolt_per_K": {"highest_power_factor_over_relaxation_time_1e10_W_per_m_K2_s": {"300 K": 14}, "doping_at_that_power_factor_per_cm3": {"300 K": 5e+20}, "seebeck_coefficient_at_that_power_factor_microvolt_per_K": {"300 K": -100}}, "gap_of_these_bands_eV": 2.57}, "structure": {"cell": {"a": 5.262, "c": 12.742}, "sites": [["Sr", "2b", 0, 0, 0.25], ["Sr", "4f", "1/3", "2/3", 0.6009], ["B", "2c", "1/3", "2/3", 0.25], ["P", "2a", 0, 0, 0], ["O", "6h", 0.4845, 0.969, 0.25]], "relaxed_in": "r²SCAN", "starting_structure": "a measured one from the Crystallography Open Database"}, "ground_state": {"method": "r²SCAN", "program": "dft", "energy_above_hull_meV_per_atom": 0, "magnetic_order": "none"}, "notes_on_the_results": {"notes": ["The bands have a gap of 2.57 eV, against a gap of 2.57 eV without spin–orbit coupling.", "The sums count the calculated bands' states within 1.2 eV of the band edges, with BoltzTraP2's limit on the Fermi function's argument (fd._FD_XMAX) set to 60. For the second set, our script finds the mean squared velocity at each energy in bins of 0.005 meV, on up to eight randomly shifted k-meshes.", "BoltzTraP2 interpolated the bands from 469 k-points that symmetry leaves distinct, and misses further points near the edges by about 1 meV. The crystal's lattice planes lie up to 12.7 Å apart, so each k-point near a band edge was put on a line of 12 across the zone, at right angles to those planes. As a check, the sums were repeated with lines of half as many, and with a Fourier series that is smoother from one line to the next, each time with other random shifts. That changes the given tables of Seebeck coefficients and conductivities by 4% or less, with a coefficient's size taken as at least 86 μV/K and at most 500.", "The highest power factor is sought among the dopings of 10¹⁷ to 10²¹ per cm³ that give the coefficient the carriers' own sign, and leave the Fermi level within 0.5 eV of the gap. At 600 and 900 K it is still rising at one of those limits. At 300 K its coefficient is under 100 μV/K in size, so the carriers' own conduction of heat would leave a poor thermoelectric."]}, "run_times": {"this_property": ["r²SCAN+SOC single point with band energies, 5 runs (16 atoms, 50 k-points): from 12 s (bands at 16 k-points) to 2.6 min (bands at 152 k-points) on 16 vCPUs, summing to 5.2 min.", "BoltzTraP2, band interpolation and Boltzmann transport, 3 runs (16 atoms, 12 bands): from 25 s (448 irreducible k-points) to 31 s (469 irreducible k-points) on 4 vCPUs (Intel Xeon), summing to 81 s.", "Together these used 88 vCPU-minutes."]}}